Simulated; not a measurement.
{"formula": "BaTa2O6", "space_group": "Pmma", "property": "Seebeck coefficient against doping and temperature", "of": {"carriers": "holes"}, "method": {"name": "Boltzmann equation at a constant relaxation time, on HSE06's bands with spin–orbit coupling, as our own script fitted them to its levels and r²SCAN's", "program": "The DFT code and BoltzTraP2 26.3.1", "known_error": "In our only tests with gaps over 1 eV in r²SCAN, on three oxides and TiCoSb, whose gaps reach 2.2 eV, it fell short of all 14 measured coefficients, typically by a third. Our checks add no k-points between the lines that a note describes, so a value can occasionally be off by several times what they show, above all where many bands cross near an edge, as in a supercell."}, "notes": ["Each mass is that of one parabolic band with as many holes and the same conductivity or Seebeck coefficient.", "While one sign of carrier conducts, the coefficient depends on how the relaxation time changes with energy, and not on its length. The second set of values has scattering in proportion to the density of states, which in doped crystals missed measurements by more, nearly always falling short, and sometimes had the wrong sign.", "Doping only moves the Fermi level in the static crystal's bands, which is crude at 10²¹ per cm³. Phonon drag and polarons are left out, and whether the crystal can be so doped or so heated isn't calculated.", "The remaining notes are on the crystal's structure and ground state.", "In a wide-gap oxide of Ti, V, Nb, Ta, Mo or W, the gap in r²SCAN is typically 0 to 15% below the measured edge of absorption, by our tests."], "caution": "Some of these results are doubtful; see the notes after them.", "structure": {"cell": {"a": 10.467, "b": 3.922, "c": 6.194}, "sites": [["Ba", "2e", 0.25, 0, 0.1848], ["Ta", "4j", 0.0759, 0.5, 0.7151], ["O", "2b", 0, 0.5, 0], ["O", "2f", 0.25, 0.5, 0.8377], ["O", "4i", 0.0815, 0, 0.7205], ["O", "4j", 0.1083, 0.5, 0.3975]], "relaxed_in": "r²SCAN", "starting_structure": "a calculated one from the Open Quantum Materials Database"}, "values": {"net_doping_per_cm3": [1e+18, 1e+19, 1e+20, 1e+21], "seebeck_coefficient_microvolt_per_K": {"300 K": [746, 547, 349, 153], "600 K": [798, 600, 401, 202], "900 K": [828, 630, 431, 232]}, "seebeck_coefficient_with_scattering_by_density_of_states_microvolt_per_K": {"300 K": [739, 542, 348, 177], "600 K": [807, 609, 410, 210], "900 K": [827, 628, 429, 227]}, "seebeck_coefficient_by_axis_microvolt_per_K": {"a": {"300 K": [null, null, null, null], "600 K": [null, null, null, null], "900 K": [null, null, null, null]}, "b": {"300 K": [753, 554, 356, 157], "600 K": [799, 600, 402, 201], "900 K": [826, 628, 429, 229]}, "c": {"300 K": [653, 454, 255, 47], "600 K": [744, 546, 349, 173], "900 K": [811, 613, 416, 231]}}, "conductivity_over_relaxation_time_1e18_per_ohm_m_s": {"300 K": [0.0081, 0.081, 0.81, 7.7], "600 K": [0.0077, 0.077, 0.77, 7.6], "900 K": [0.0076, 0.076, 0.76, 7.6]}, "conductivity_over_relaxation_time_by_axis_1e18_per_ohm_m_s": {"a": {"300 K": [null, null, null, null], "600 K": [null, null, null, null], "900 K": [null, null, null, null]}, "b": {"300 K": [0.023, 0.23, 2.3, 22], "600 K": [0.022, 0.22, 2.2, 22], "900 K": [0.022, 0.22, 2.2, 22]}, "c": {"300 K": [0.0015, 0.015, 0.14, 0.73], "600 K": [0.00073, 0.0073, 0.071, 0.55], "900 K": [0.00061, 0.0061, 0.06, 0.56]}}, "fermi_level_below_the_valence_band_top_eV": {"300 K": [-0.16, -0.1, -0.04, 0.03], "600 K": [-0.37, -0.25, -0.13, 0.0], "900 K": [-0.59, -0.41, -0.23, -0.03]}, "conductivity_mass_in_electron_masses": {"300 K": [3.5, 3.5, 3.5, 3.7], "600 K": [3.7, 3.7, 3.7, 3.7], "900 K": [3.7, 3.7, 3.7, 3.7]}, "seebeck_mass_in_electron_masses": {"300 K": [7.0, 7.0, 7.0, 6.3], "600 K": [5.3, 5.3, 5.3, 4.9], "900 K": [4.4, 4.4, 4.4, 4.2]}, "highest_power_factor_over_relaxation_time_1e10_W_per_m_K2_s": {"300 K": 18, "600 K": 31, "900 K": 41}, "doping_at_that_power_factor_per_cm3": {"300 K": 8e+20, "600 K": 1e+21, "900 K": 1e+21}, "seebeck_coefficient_at_that_power_factor_microvolt_per_K": {"300 K": 176, "600 K": 202, "900 K": 232}, "gap_of_these_bands_eV": 4.03}, "ground_state": {"method": "r²SCAN", "program": "dft", "energy_above_hull_meV_per_atom": 24, "magnetic_order": "none"}, "notes_on_the_results": {"notes": ["The bands are r²SCAN's, corrected by a fit to HSE06's own levels at 39 k-points. Near the edges the fit misses a point that is left out of it by about 2 meV, on average.", "The bands have a gap of 4.03 eV, against a gap of 3.04 eV in r²SCAN with spin–orbit coupling.", "Within 0.3 eV of their top, the valence bands have maxima at the zone-boundary point k = (0, 0.5, 0) (one valley), at the zone-boundary point k = (0, 0.5, 0.5) (one valley, 0.01 eV lower), at the zone-boundary point k = (0.5, 0.5, 0) (one valley, 0.02 eV lower) and at a point near k = (0, 0.5, 0.27) (2 valleys, 0.14 eV lower). Here k is in the reciprocal axes of the conventional cell. Valleys with a barrier of under 15 meV between them count as one. Where two bands cross, the interpolation can make the crossing look like a valley.", "The sums count the calculated bands' states within 1.2 eV of the band edges, with BoltzTraP2's limit on the Fermi function's argument (fd._FD_XMAX) set to 60. For the second set, our script finds the mean squared velocity at each energy in bins of 0.005 meV, on up to eight randomly shifted k-meshes.", "BoltzTraP2 interpolated the bands from 400 k-points that symmetry leaves distinct, and misses further points near the edges by about 1 meV. The crystal's lattice planes lie up to 10.5 Å apart, so each k-point near a band edge was put on a line of 12 across the zone, at right angles to those planes. As a check, the sums were repeated with lines of half as many, and with a Fourier series that is smoother from one line to the next, each time with other random shifts. That changes the given tables of Seebeck coefficients and conductivities by 5% or less, with a coefficient's size taken as at least 86 μV/K and at most 500. Any that it changes by over 5%, or doesn't give, is null, as is an axis's coefficient wherever its conductivity is. So is any mass or power factor that rests on one, or itself changes by over 10%, or whose best doping isn't settled. The values along an axis are null wherever it conducts under 2% as well as the best, since the fit's errors of a few meV can exceed the bands' own dispersion along it.", "The values without an axis are for grains of all orientations side by side. It can conduct under 5% as well along a and along c as it does at best, so the coefficient there is of little use.", "The highest power factor is sought among the dopings of 10¹⁷ to 10²¹ per cm³ that give the coefficient the carriers' own sign, and leave the Fermi level within 0.5 eV of the gap. At 600 and 900 K it is still rising at one of those limits.", "The remaining notes are on the crystal's structure and ground state.", "The crystal lies 24 meV per atom above another structure of this formula, one built by analogy with a form of BaNb₂O₆, in space group Pbam."]}, "run_times": {"this_property": ["r²SCAN+SOC single point with band energies, 5 runs (18 atoms, 40 k-points): from 13 s (bands at 9 k-points) to 45 s (bands at 80 k-points) on 16 vCPUs (AMD EPYC), summing to 2.5 min.", "Gaussian-process model of a hybrid's correction to the bands, 3 runs: 1 to 2 s each on 4 vCPUs (AMD EPYC), summing to 5 s.", "HSE06+SOC single point with band energies, 3 runs (18 atoms, 20 k-points, light settings): from 77 s (bands at 9 k-points) to 93 s (bands at 12 k-points) on 16 vCPUs (AMD EPYC), summing to 4.2 min.", "r²SCAN+SOC single point with band energies, 2 runs (18 atoms, 40 k-points): 52 s (bands at 83 k-points) and 76 s (bands at 82 k-points) on 16 vCPUs (Intel Xeon).", "BoltzTraP2, band interpolation and Boltzmann transport, 3 runs (18 atoms, 16 bands): from 13 s to 25 s (both of those: 400 irreducible k-points) on 4 vCPUs (AMD EPYC), summing to 61 s.", "BoltzTraP2, band interpolation and search for valleys (18 atoms, 16 bands, 241 irreducible k-points): 3 s on 4 vCPUs (AMD EPYC).", "Together these used 2.4 vCPU-hours."]}}